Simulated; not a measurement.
{"formula": "V2MoRu3", "space_group": "P4/mmm", "property": "magnetocrystalline anisotropy and orbital moments", "method": {"name": "r²SCAN with spin–orbit coupling, in the projected form, by second variation, summed by tetrahedra", "program": "dft", "known_error": "On 20 ferromagnetic metals in our tests, given their measured structures and orders, it had the measured easy direction for 16 and the anisotropy constant within a factor of two for 10, but another order can reverse its sign. r²SCAN has no unique form for spins that can tilt. On 60 random magnets with small cells, in the DFT code but with smearing, older PAW data and coarser k-meshes, the spin–orbit part in its multicollinear form, which we trust less, differed from the projected form's by a median of 21%, and had the other sign for 6. In the projected form, second variation came within 10% of self-consistent runs for 56 of the 58 of those that had both."}, "notes": ["The anisotropy is for 0 K, and includes the dipolar energy. We haven't tested the orbital moments against measurements.", "An element's sites are numbered as they come in the structure."], "caution": "The crystal's structure or ground state is in some doubt; see the notes after the results.", "values": {"anisotropy_constant_MJ_per_m3": 0.093, "anisotropy_energy_meV_per_magnetic_atom": 0.024, "easy_axis": "c", "direction_is_clear_of_the_k_point_error": true, "spin_magnetisation_T": 0.08, "orbital_moments_μB": {"spins along c": {"V": 0.004, "Mo": -0.005, "Ru1": 0.003, "Ru2": 0.005}, "spins along a": {"V": -0.001, "Mo": -0.002, "Ru1": 0.004, "Ru2": 0.005}}}, "structure": {"cell": {"a": 2.903, "c": 9.844}, "sites": [["V", "2g", 0, 0, 0.3397], ["Mo", "1a", 0, 0, 0], ["Ru", "1d", 0.5, 0.5, 0.5], ["Ru", "2h", 0.5, 0.5, 0.1946]], "relaxed_in": "r²SCAN", "starting_structure": "a calculated one from the Alexandria database"}, "ground_state": {"method": "r²SCAN", "program": "dft", "energy_above_hull_meV_per_atom": 77, "magnetic_order": "ferromagnetic", "kind_of_order_is_decided_in_this_method": false}, "notes_on_the_results": {"notes": ["Spin–orbit coupling is added to the collinear state by second variation. In r²SCAN the spin moments within atomic spheres are V 0.33, Ru2 −0.06 μB.", "The easy axis is c. Spins at right angles to it, along a, cost 0.0240 meV per magnetic atom more, so K = 0.093 MJ/m³, to within about 0.029 from the k-points and how they are summed.", "In meV per magnetic atom, the energy along a less that along c is made of +0.0149 from spin–orbit coupling in second variation with smearing, +0.0100 from removing the smearing and −0.0009 from the dipolar fields between the atoms (without a sample's shape). Half the change in each element's spin–orbit energy is V −0.0087, Mo +0.0021, Ru +0.0202. That splits what two elements cause together equally between them, and would add up to the first part if second order were exact. The shares leave out what removing the smearing adds, so they are at best a rough guide to which element causes the anisotropy.", "Orbital moments are means over a site's atoms, projected on orthogonalised (Löwdin) atomic orbitals, in second variation, and positive where parallel to the atom's spin.", "The anisotropy field 2|K|/M would be 2.78 T and the hardness 4.07, but no field, magnetic hardness or energy product is given as a value where μ₀M is under 0.2 T.", "The dipolar part is summed over the spin density of the run without spin–orbit coupling. It leaves out each atom's field on itself, taking an atom to be all the points that lie nearest to it.", "In its projected form, r²SCAN sees the spin density only along the direction that is being tested, so a tilt of the spins away from that direction has no exchange field.", "The finest k-mesh has 3,888 points. The directions' energies are summed on it by tetrahedra, which have no smearing but converge more slowly with the k-mesh. The density, the spin and orbital moments and the elements' shares have a Gaussian smearing of 0.1 eV. The PAW data and the cutoff, of 495 eV, are the defaults of the DFT code.", "The remaining notes are on the crystal's structure and ground state.", "The magnetic order is undecided, since the lowest states are too close to rank with confidence. DFT often gives a metal weak moments that the real one lacks, so this one's may not be real."]}, "run_times": {"this_property": ["r²SCAN single point (6 atoms, 486 k-points, spin-polarised): 11 s on 4 vCPUs (Intel Xeon).", "NumPy and SciPy, dipolar sum over the spin density: 2 s on 4 vCPUs (Intel Xeon).", "r²SCAN single point with force-theorem magnetic anisotropy, continued from the converged state (6 atoms, 486 k-points, 3,888-point k-mesh for the non-self-consistent bands, spin-polarised): 80 s on 4 vCPUs (Intel Xeon).", "Together these used 6.2 vCPU-minutes."]}}